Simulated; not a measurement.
{"fragment": "Cl", "formula": "Cl", "covered_by": "O*, 16 in the cell, or 12.9 a nm²", "face": "tetragonal WSi₂(112)", "about": "Part of a network of reactions for the thermal atomic layer deposition of WSi2 on itself. The slab was cut from the crystal at rev-vdW-DF2's lattice (a = 3.226, c = 7.858 Å), and is 8.4 Å thick, with its lowest 57% of atoms held and Si outermost. In rev-vdW-DF2 it had the lowest surface energy of 19 endings of 9 low-index faces that aren't polar, each in its smallest cell, at chemical potentials midway between those of the film's equilibria with its two neighbouring solids. In rev-vdW-DF2's tests of this slab with Cl, CO and an adatom, a finer k-mesh than the energies' moved an energy of adsorption by up to 0.005 eV (0.3%), a wider cell (where the site was the same) by 0.04 eV (2.4%), and more held layers by 0.09 eV (5.5%), where the percentages are of those energies' mean size. Its outer atoms shift off their symmetric places, in patterns that lie within 0.02 eV a cell of one another. The film is taken to be this form of the crystal, though it may grow in another, or be amorphous.", "method": "Plane-wave PAW DFT in our DFT code. rev-vdW-DF2 made the structures and vibrations, from starts that learned potentials proposed, and r²SCAN+rVV10, optB88-vdW and RPBE are single points on those structures. optB88-vdW is close kin to rev-vdW-DF2, so their agreement shows little. RPBE has no dispersion, so it binds large fragments too weakly, to the slab and to each other. A star marks what is adsorbed. Energies are electronic, with no zero-point energy unless they say so. PET-MAD ran with D3 dispersion. The slab is W24Si60, with its lowest 48 atoms held, in a cell of 1.24 nm² by 25 Å, with a dipole correction. Its k-mesh is 2×2 shifted for structures and 3×3 for energies, which are extrapolated from a Gaussian smearing of 0.2 eV. Each energy had a search for lower electronic states. rev-vdW-DF2's also tested for a magnet, and the other methods have spin only where it found one. In a bond or a structure the slab's atoms are marked (s) and the layer's (l), and z is from the slab's highest atom under the layer alone. Atoms count as bonded within 1.22 times the sum of their covalent radii plus 0.1 Å, and hollows of different stacking aren't told apart. Wavenumbers are with the slab held still, so by the reduced mass the stretch of a bond to one of its atoms is too low, by up to about half where that atom is much the lighter. The layer is held still too, so the stretch of a heavy atom's bond to one of its light atoms can be several times too low. The layer's copies are spectators, and whatever the equation names is added to them. Every structure has that same count, which stay whole on the slab but are arranged anew, and its energy is taken against the layer alone, as its own search arranged it, which needn't be the lowest way. What is added can squeeze the spectators into the rest of a small cell, which can cost more than on a wide face at this coverage. Only a metal atom that is added, bare or in a complex, may bond to spectators, and not if one of its ligands is their like. Any other bond to one counts as another species, and so as another step. Whether such a layer would form, or last at a process's temperature, isn't tested here.", "the_layer_alone_in_rev-vdW-DF2": {"copies_by_their_bonds": {"O to 2 Si": 12, "O to 2 Si and 1 W": 3, "O to 1 Si and 1 W": 1}, "copies_under_a_slab_atom": 3, "it_rebuilds_the_face": "It moves atoms of the slab by up to about 1.7 Å."}, "known_errors": ["Against 9 binding energies of H, O and small molecules on Ru, Rh and Ir, derived from measurements, the mean absolute error was 0.33 eV (29% of the mean size) in rev-vdW-DF2, 0.49 (43%) in r²SCAN+rVV10, 0.33 (29%) in optB88-vdW and 0.29 (25%) in RPBE. In rev-vdW-DF2, all of them were too strong. RPBE's error is mostly that of NH₃ and two alkanes, which it binds too weakly or not at all. In rev-vdW-DF2, 7 differences between them of over 0.2 eV (0.61 on average) were 25% off, and 100% had the right sign. So rev-vdW-DF2 missed our pass mark (0.2 eV and 25%, with differences under 50% off and 85% right in sign). Trends between faces are barely tested. No measured case had a halogen, a precursor or a large ligand, or was on Mo or a compound.", "That check is of clean faces. Among spectators only two values were checked, water's binding among O on Ru and CO's barrier to burning among O on Rh (with 0.44 of a layer, against the measured 0.5), and the mean absolute error was 0.18 eV (20% of the mean size) in rev-vdW-DF2, 0.33 (37%) in r²SCAN+rVV10, 0.18 (21%) in optB88-vdW and 0.27 (30%) in RPBE. These are too few for a pass.", "A lower arrangement may exist. A fragment that is no step's reactant has seldom had such a start.", "Of 161 random states and tops on covered faces, a search twice as long from another seed found one lower by over 0.1 eV for 29 (18%), by 1.12 eV at most, and only a higher one for 25. It found one for 1 of the 2 that had none.", "In 14 random cases with no spin in the narrower cells, VASP's r²SCAN+rVV10 gave the saddles' heights over their two ends within 0.008 eV of this program's on average (1.0% of their mean size), and 0.04 eV at worst."], "search": "The learned potential PET-MAD relaxed 124 starts, and then 64 changes to the lowest. Some were set aside, as one of the slab's atoms left its site (10 starts). Another learned potential relaxed the lowest again. DFT relaxed 3 of the proposed structures.", "reaction": "Cl(g) → Cl*", "its_energy_eV": {"covered": {"rev-vdW-DF2": -3.7, "r²SCAN+rVV10": -3.83, "optB88-vdW": -3.75, "RPBE": -3.26, "range": "0.57 eV, 16% of their mean size (0.13 eV without RPBE)", "signs": "agree"}, "clean": {"rev-vdW-DF2": -3.82, "r²SCAN+rVV10": -3.93, "optB88-vdW": -3.8, "RPBE": -3.49}}, "rise_from_the_clean_face_eV": {"rev-vdW-DF2": 0.12, "r²SCAN+rVV10": 0.1, "optB88-vdW": 0.05, "RPBE": 0.23, "range": "0.18 eV, 144% of their mean size (0.07 eV without RPBE)", "signs": "agree"}, "in_rev-vdW-DF2": {"bonded": "Cl to 1 Si", "bonded_on_the_clean_face": "Cl to 1 Si", "bonds_to_the_slab_Å": {"Cl1–Si(s)": [2.03]}, "bader_charge_e": -0.73, "work_function_eV": {"the_layer_alone": 5.9, "with_it": 5.72}, "to_the_nearest_spectators_Å": ["Cl1–O(l) 2.97", "Cl1–O(l) 3.00", "Cl1–O(l) 3.05"], "structure_Å": "Cl1 0.00 0.00 2.56; Si(s) -0.95 0.21 0.79; O(l) -2.52 0.57 1.09; O(l) -0.17 1.25 -0.15; O(l) -0.92 -1.27 -0.05"}, "notes_on_the_results": {"doubts": ["Cl*, with the layer, moves an atom of the slab by about 1.63 Å, so it doesn't simply lie on the face as that was cut."]}, "run_times": ["a search for a fragment's layers with the learned potential PET-MAD (113 atoms): 4,256 s on 16 vCPUs (AMD EPYC).", "anneals by molecular dynamics, and relaxations with a learned potential, and not DFT (100 atoms): 118 s on one shared H100.", "relaxations with a learned potential, and not DFT, 2 runs (100 to 101 atoms): 1 to 2 s each on one shared H100.", "rev-vdW-DF2 relaxation of a slab in our DFT code, 6 runs (100 to 101 atoms): 101 to 145 s each on 16 vCPUs (AMD EPYC, Intel Xeon).", "rev-vdW-DF2 single point on a slab in our DFT code, with a search for lower electronic states, 3 runs (100 to 101 atoms): 46 to 341 s each on 16 vCPUs (AMD EPYC, Intel Xeon).", "a search for a fragment's poses with the learned potential PET-MAD (85 atoms): 104 s on 16 vCPUs (AMD EPYC).", "a search for a fragment's poses among spectators with the learned potential PET-MAD (101 atoms): 964 s on 16 vCPUs (Intel Xeon).", "r²SCAN+rVV10 single point on a slab in our DFT code, with a search for lower electronic states, 2 runs (100 to 101 atoms): 146 to 229 s each on 16 vCPUs (AMD EPYC).", "optB88-vdW single point on a slab in our DFT code, with a search for lower electronic states, 2 runs (100 to 101 atoms): 54 to 60 s each on 16 vCPUs (AMD EPYC).", "RPBE single point on a slab in our DFT code, with a search for lower electronic states, 2 runs (100 to 101 atoms): 38 to 41 s each on 16 vCPUs (AMD EPYC).", "rev-vdW-DF2 force constants of an adsorbate by finite differences in our DFT code (101 atoms): 177 s on 16 vCPUs (Intel Xeon)."]}